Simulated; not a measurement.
{"formula": "K3(S2O7)(HSO4)", "space_group": "P2_1/c", "property": "electric field gradients and quadrupole couplings", "method": {"name": "r²SCAN", "program": "dft", "known_error": "In our tests on 74 crystals, 83 quadrupole couplings of various elements lay typically 10% from the measured ones, and within 25% four times in five, though small ones can be far off."}, "notes": ["The gradients are for atoms at rest. Vzz is the tensor's principal value of largest size. A coupling is the size of eQVzz/h, for the isotope's tabulated quadrupole moment Q (Stone, IAEA, INDC(NDS)-0833, 2021). A site's number counts its element's sites in the structure's order.", "Our tests had no ²H. Where water or a CH₃, NH₃ or NH₄ group turns, a measured coupling is an average, and can be far smaller.", "The remaining notes are on the crystal's structure and ground state.", "The gap in r²SCAN is typically 20 to 30% too narrow, by our tests."], "caution": "Some of these results are doubtful; see the notes after them.", "structure": {"cell": {"a": 13.286, "b": 8.186, "c": 9.678, "beta": 96.91}, "sites": [["K", "4e", 0.0609, 0.0782, 0.2685], ["K", "4e", 0.3124, 0.1147, 0.6485], ["K", "4e", 0.3305, 0.6401, 0.7904], ["H", "4e", 0.4948, 0.0896, 0.0995], ["S", "4e", 0.1019, 0.7289, 0.0112], ["S", "4e", 0.2087, 0.029, 0.947], ["S", "4e", 0.4883, 0.2493, 0.9193], ["O", "4e", 0.0012, 0.6799, 0.9516], ["O", "4e", 0.1088, 0.5931, 0.432], ["O", "4e", 0.1119, 0.7332, 0.6585], ["O", "4e", 0.1708, 0.158, 0.8528], ["O", "4e", 0.1827, 0.6265, 0.971], ["O", "4e", 0.2243, 0.075, 0.0931], ["O", "4e", 0.2908, 0.5644, 0.401], ["O", "4e", 0.3922, 0.1701, 0.3758], ["O", "4e", 0.4235, 0.6481, 0.0884], ["O", "4e", 0.4863, 0.2097, 0.0791], ["O", "4e", 0.4971, 0.0918, 0.8488]], "relaxed_in": "r²SCAN", "starting_structure": "a calculated one from the Materials Project"}, "values": {"sites": {"K1": {"Vzz_1e21_V_per_m2": -0.71, "asymmetry": 0.5, "Vzz_axis": "along b", "isotope": "39K", "quadrupole_coupling_size_MHz": 1.03, "highest_NQR_line_MHz": 0.539}, "K2": {"Vzz_1e21_V_per_m2": -1.14, "asymmetry": 0.52, "Vzz_axis": "towards a neighbouring O", "isotope": "39K", "quadrupole_coupling_size_MHz": 1.66, "highest_NQR_line_MHz": 0.867}, "K3": {"Vzz_1e21_V_per_m2": -1.41, "asymmetry": 0.57, "Vzz_axis": "at 22° to its shortest bond (to O)", "isotope": "39K", "quadrupole_coupling_size_MHz": 2.06, "highest_NQR_line_MHz": 1.09}, "H": {"Vzz_1e21_V_per_m2": 2.56, "asymmetry": 0.19, "isotope": "2H", "quadrupole_coupling_size_MHz": 0.177, "highest_NQR_line_MHz": 0.141}, "S1": {"Vzz_1e21_V_per_m2": 8.23, "asymmetry": 0.09, "isotope": "33S", "quadrupole_coupling_size_MHz": 13.8, "highest_NQR_line_MHz": 6.91}, "S2": {"Vzz_1e21_V_per_m2": 8.28, "asymmetry": 0.06, "isotope": "33S", "quadrupole_coupling_size_MHz": 13.9, "highest_NQR_line_MHz": 6.95}, "S3": {"Vzz_1e21_V_per_m2": 5.84, "asymmetry": 0.24, "isotope": "33S", "quadrupole_coupling_size_MHz": 9.81, "highest_NQR_line_MHz": 4.95}, "O1": {"Vzz_1e21_V_per_m2": 12.6, "asymmetry": 0.23, "isotope": "17O", "quadrupole_coupling_size_MHz": 7.82, "highest_NQR_line_MHz": 2.32}, "O2": {"Vzz_1e21_V_per_m2": 16.6, "asymmetry": 0.8, "isotope": "17O", "quadrupole_coupling_size_MHz": 10.3, "highest_NQR_line_MHz": 2.82}, "O3": {"Vzz_1e21_V_per_m2": 12.6, "asymmetry": 0.21, "isotope": "17O", "quadrupole_coupling_size_MHz": 7.79, "highest_NQR_line_MHz": 2.32}, "O4": {"Vzz_1e21_V_per_m2": 12.7, "asymmetry": 0.24, "isotope": "17O", "quadrupole_coupling_size_MHz": 7.86, "highest_NQR_line_MHz": 2.33}, "O5": {"Vzz_1e21_V_per_m2": 12.9, "asymmetry": 0.23, "isotope": "17O", "quadrupole_coupling_size_MHz": 8.01, "highest_NQR_line_MHz": 2.38}, "O6": {"Vzz_1e21_V_per_m2": 12.9, "asymmetry": 0.21, "isotope": "17O", "quadrupole_coupling_size_MHz": 7.99, "highest_NQR_line_MHz": 2.38}, "O7": {"Vzz_1e21_V_per_m2": 12.6, "asymmetry": 0.2, "isotope": "17O", "quadrupole_coupling_size_MHz": 7.83, "highest_NQR_line_MHz": 2.33}, "O8": {"Vzz_1e21_V_per_m2": 12.9, "asymmetry": 0.14, "isotope": "17O", "quadrupole_coupling_size_MHz": 8.01, "highest_NQR_line_MHz": 2.39}, "O9": {"Vzz_1e21_V_per_m2": 12.9, "asymmetry": 0.16, "isotope": "17O", "quadrupole_coupling_size_MHz": 7.97, "highest_NQR_line_MHz": 2.38}, "O10": {"Vzz_1e21_V_per_m2": 14.8, "asymmetry": 0.84, "isotope": "17O", "quadrupole_coupling_size_MHz": 9.14, "highest_NQR_line_MHz": 2.48}, "O11": {"Vzz_1e21_V_per_m2": 13.6, "asymmetry": 0.25, "isotope": "17O", "quadrupole_coupling_size_MHz": 8.4, "highest_NQR_line_MHz": 2.49}}}, "ground_state": {"method": "r²SCAN", "program": "dft", "energy_above_hull_meV_per_atom": 1, "magnetic_order": "none"}, "notes_on_the_results": {"notes": ["Where the asymmetry is near 1, Vzz's sign and axis say little."]}, "run_times": {"this_property": ["r²SCAN single point with electric field gradients (72 atoms, 36 k-points): 16 s on 16 vCPUs (AMD EPYC)."]}}